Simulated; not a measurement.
{"property": "binding of a point defect to a dislocation", "host": "SiC", "host_structure": "4H", "dislocation": "basal 90° Shockley partial", "burgers_vector": "1/3⟨1-100⟩, 1.78 Å long", "line": "⟨11-20⟩", "glide_plane": "(0001)", "core": "C core", "form": "glide set, with the single-period reconstruction, which in r²SCAN lies 0.08 eV/Å above the lowest form found", "defect": "Cu in place of Si", "series": ["Substitutes for Si, and its vacancy, at the basal 90° Shockley partial (C core; single period) in 4H-SiC, by defect", "Cu in place of Si at the dislocations of 4H-SiC, by dislocation"], "definition": "The defect's energy in the perfect crystal less that at its best place found at the core, each over the same cell without it, so that a positive value means attraction. The defect is defined by the atoms added and removed, and may take any shape. The main value has the Fermi level at the middle of each method's own gap, and on each side the charge that HSE06 makes stable there, among those found. The cores' own bands keep their filling.", "cell": "A periodic cell of 896 atoms, 12.3 Å long along the line, has two straight dislocations of opposite sign, joined by a ribbon of single Shockley stacking fault. Each lies 19 Å from the nearest other, and the cell was strained to cancel its mean stress, except along the line. The two cores are chemically unlike. One dislocation takes the defect.", "method": "Plane-wave PAW DFT in our DFT code, at 0 K, with no vibrations or spin–orbit coupling. Every run has a cutoff of 330 eV (the middle of its fade, and below the program's default for many elements) and Gaussian smearing of 0.01 eV. r²SCAN relaxed the structures, at its own lattice. The values in HSE06 and a dielectric-dependent r²SCAN hybrid (15.1% exact exchange, which is 1/ε∞ in r²SCAN) are single points on those. Each supercell's energy follows our DFT code's search for lower electronic states, magnetic ones included. The reference is a perfect supercell of 896 atoms with the same length along the line. Forces are under 0.02 eV/Å, at the k-point (¼, ¼, ¼). Charged cells have Kumagai and Oba's correction, with r²SCAN's static permittivity (a mean of 10.0), and the two cells are aligned by the potential at the atoms farthest from the cores. A charge counts only where our own test finds its carriers bound to the defect, and not spread through the cell or along a core. A carrier that only a hybrid's own relaxation would trap is missed.", "search": "At the core the learned potential PET-MAD made 56 relaxations, from unlike sites and from random leaps. At each charge of the main search another learned potential relaxed 33 starts. DFT relaxed 17 structures: the lowest of those and some sites picked for their strain or bonding, and at other charges its own lowest and some with a bond opened. The perfect crystal was searched likewise, with 15 in DFT.", "known_errors": "This kind of calculation missed its small check against measurements. In Si, r²SCAN binds neutral O 44% and neutral B 90% more strongly than measured, and neutral Au 53% more weakly, though measurements average over sites. A weaker check of sites, mostly against images of nitride alloys, passed with 9 of 10: in eight cases in GaN, AlN and diamond (four from one experiment) r²SCAN puts the solute on the observed side of the core, as its size alone would, and in GaN it picks the dislocation that gathers more Al, but not the one that gathers more Mg. Binding energies in other hosts, and the charge levels, are unchecked. In 15 repeats, a cell with 1.8 times the atoms changed r²SCAN's binding by 0.025 eV (3%) on average, and by up to 0.08 eV (20%) for a charged dopant in GaAs. In 5, a longer line changed it by 0.016 eV (1%) on average. In 29 random cases, two searches from different seeds, one twice as wide and neither with exchanges of atoms, gave main values within 0.05 eV in 25. For a vacancy and an interstitial in SiC they differed by 0.6 and 0.7 eV (19 and 66%). In 6 cases the energy at some charge differed by over 0.1 eV, so the other charges and the levels are less sure. On 67 bindings in 14 semiconductors, r²SCAN in VASP differed by 0.024 eV (2%) on average, and at most by 0.18 eV (43%), for Cu in InP. That leaves out five in which VASP ended in another spin state, and those in which it gave no value. In 58 tests of r²SCAN, PBEsol and RPBE on small cells, these settings gave forces within 0.5% of those at 600 eV with the default cores.", "charge": {"at_the_core": 0, "in_the_perfect_crystal": -1}, "binding_energy_eV": {"r²SCAN": 1.14, "HSE06": 1.27, "dielectric-dependent r²SCAN hybrid": 1.2}, "agreement": "All find attraction. They span 0.13 eV, or 11% of their mean size.", "by_charge": {"+3": {"r²SCAN at the core": "changes the other dislocation's bonds, probably by passing carriers to it", "r²SCAN in the perfect crystal": "leaves holes in a band"}, "+1": {"r²SCAN at the core": "3 C at 1.93 Å, 0.0 μB", "r²SCAN in the perfect crystal": "4 C at 1.99–2.00 Å, 2.0 μB", "binding_eV": {"r²SCAN": 1.95, "HSE06": 2.36}}, "0": {"r²SCAN at the core": "3 C at 1.93–1.95 Å, 1.0 μB", "r²SCAN in the perfect crystal": "4 C at 2.00–2.01 Å, 3.0 μB", "binding_eV": {"r²SCAN": 1.48, "HSE06": 1.61}}, "−1": {"r²SCAN at the core": "4 C at 1.93–2.10 Å, 0.0 μB", "r²SCAN in the perfect crystal": "4 C at 1.99–2.02 Å, 2.0 μB", "binding_eV": {"r²SCAN": 1.14, "HSE06": 1.2}}, "−2": {"r²SCAN at the core": "4 C at 1.97–2.14 Å, 1.0 μB", "r²SCAN in the perfect crystal": "4 C at 2.01–2.03 Å, 1.0 μB", "binding_eV": {"r²SCAN": 0.99, "HSE06": 1.0}}, "−3": {"r²SCAN at the core": "not calculated", "r²SCAN in the perfect crystal": "4 C at 2.03–2.05 Å, 0.0 μB"}}, "charge_levels": {"about": "Transitions between the charges that count, in eV above the perfect crystal's valence edge, so with no shallow, hydrogen-like ones. HSE06 has only the charges that r²SCAN makes stable in or near its gap, at the core or in the crystal. The core's are given only within the window in which the clean core stays neutral, as judged by the clean array's bands and by opening a bond to trap two carriers.", "r²SCAN": {"crystal's_gap": 2.61, "in_the_perfect_crystal": {"+1/0": 0.02, "0/−1": 0.97, "−1/−2": 1.63, "−2/−3": 2.35}, "window": [0.51, 2.07], "at_the_core": {"0/−1": 1.31, "−1/−2": 1.78}, "binding_eV_with_the_Fermi_level_at_the_window's_ends": [1.48, 0.99]}, "HSE06": {"crystal's_gap": 3.14, "in_the_perfect_crystal": {"+1/0": 0.05, "0/−1": 1.23, "−1/−2": 1.87, "−2/−3": 2.77}, "window": [0.51, 2.61], "at_the_core": {"+1/0": 0.8, "0/−1": 1.64, "−1/−2": 2.07}, "binding_eV_with_the_Fermi_level_at_the_window's_ends": [1.89, 1.0]}}, "by_place": {"about": "r²SCAN's binding at each unlike place that it relaxed, with the charge −1 there and in the perfect crystal. The crystal has hexagonal and cubic sites, and the reference is the lower, so a place of the other sort includes their difference.", "columns": ["x from the core's middle (Å)", "y", "the clean site's volume (% over the crystal's)", "nearest atoms", "binding (eV)"], "rows": [[1.5, 0.6, 2.7, "4 C at 1.93–2.10 Å, with 0 μB, for 2 in the crystal", 1.14], [-1.6, 0.6, 2.1, "4 C at 1.92–2.15 Å, with 0 μB, for 2 in the crystal", 1.05], [0.3, 3.1, 6.3, "4 C at 2.05–2.11 Å", 0.65], [-1.3, -1.8, -4.9, "4 C at 1.94–2.01 Å, with 0 μB, for 2 in the crystal", 0.48], [1.3, -1.8, -5.9, "4 C at 1.93–2.01 Å, with 0 μB, for 2 in the crystal", 0.26], [-5.8, -9.3, 0.3, "4 C at 1.98–2.02 Å", -0.04, "between the dislocations"]]}, "structures_in_r²SCAN": {"about": "Of the main states. Atoms are given in Å from the guest, with z along the line, and at the core y normal to (0001). The crystal's nearest neighbours are 1.89 Å apart. A Löwdin charge depends on its basis, and suits only a comparison of the two places.", "clean_core": {"period_ang": 3.08, "in_6.16_ang_of_line": {"rings_of_3_4_5_or_7_atoms": {"5": 2, "7": 6}, "atoms_without_their_four_usual_neighbours": {"C bonded to 1 C and 3 Si": 4}}, "shortest_and_longest_bonds_ang": {"Si–C": [1.82, 1.99], "C–C": [1.72, 1.72]}, "least_and_greatest_bond_angle_deg": [96, 134]}, "at_the_core": {"ang_from_the_core's_middle": 2.1, "side": "away from the extra half-plane (stretched)", "clean_site's_Voronoi_volume_percent_over_the_crystal's": 2.1, "clean_site's_neighbours": {"C": 4}, "electron's_potential_energy_at_the_clean_site_over_the_far_atoms'_eV": -0.12, "nearest_atoms": "3 C at 1.93–1.95 Å", "ang_off_its_site": 0.33, "host_atoms_that_moved_over_0.3_bonds": 0, "Lowdin_charge_e": 1.01, "moment_added_to_the_cell_muB": 1.0, "guest's_Hirshfeld_moment_muB": 0.06, "atoms": ["Cu 0.00 0.00 0.00", "C 1.05 -0.96 1.29", "C -1.76 -0.85 0.07", "C 0.49 1.89 0.11", "C 1.25 -1.06 -2.08", "C 2.51 -0.96 0.60", "Si -0.44 2.39 -1.42", "Si -2.46 -0.11 -1.49", "Si 0.19 -0.15 2.91", "Si -0.46 2.42 1.62", "Si -2.53 -0.11 1.59", "Si 0.66 -2.76 -1.45", "C -2.29 1.79 -1.44", "Si 0.25 -0.14 -3.25", "Si 2.29 2.36 0.24", "Si 0.61 -2.80 1.63", "Si -1.96 -2.69 0.11", "C -2.31 1.79 1.63", "C -0.24 -3.37 0.09"]}, "in_the_perfect_crystal": {"nearest_atoms": "4 C at 1.99–2.02 Å", "ang_off_its_site": 0.05, "host_atoms_that_moved_over_0.3_bonds": 0, "Lowdin_charge_e": 1.12, "moment_added_to_the_cell_muB": 2.0, "guest's_Hirshfeld_moment_muB": 0.62, "charge_correction_eV": 0.07, "atoms": ["Cu 0.00 0.00 0.00", "C 0.01 1.99 0.00", "C -0.93 -0.75 -1.62", "C -0.93 -0.75 1.62", "C 1.88 -0.74 0.00", "Si -0.87 2.48 -1.52", "Si -0.87 2.48 1.52", "Si 1.76 2.49 0.00", "Si -2.65 -0.05 -1.53", "Si -2.65 -0.05 1.54", "Si 0.00 -0.05 -3.06", "Si 0.00 -0.05 3.06", "Si 2.66 -0.05 -1.53", "Si 2.66 -0.05 1.53", "Si -0.88 -2.58 -1.54", "Si 1.78 -2.58 0.00", "Si -0.88 -2.58 1.54"]}}, "run_times": ["r²SCAN relaxation of the host alone in the dipole's cell, with a search for lower electronic states, in our DFT code (896 atoms): 529 s on 32 vCPUs (AMD EPYC).", "a search of a defect's sites and shapes, with the learned potential PET-MAD, 2 runs (896 atoms): 291 to 356 s each on 16 vCPUs (AMD EPYC).", "r²SCAN relaxation of the defect in the dipole's cell, with a search for lower electronic states, in our DFT code, 17 runs (896 atoms): 63 to 379 s each on one H100.", "relaxations with a learned potential, and not DFT, 11 runs (896 atoms): 7 to 13 s each on one shared H100.", "HSE06 single point of the defect in the dipole's cell, with a search for lower electronic states, in our DFT code, 4 runs (896 atoms): 85 to 177 s each on one H100.", "HSE06 single point of the host alone in the dipole's cell, with a search for lower electronic states, in our DFT code (896 atoms): 61 s on one H200.", "r²SCAN relaxation of carriers that the clean core traps, in the dipole's cell, with a search for lower electronic states, in our DFT code, 2 runs (896 atoms): 3,020 to 3,118 s each on 32 vCPUs (AMD EPYC).", "dielectric-dependent r²SCAN hybrid single point of the defect in the dipole's cell, with a search for lower electronic states, in our DFT code (896 atoms): 136 s on one H100.", "dielectric-dependent r²SCAN hybrid single point of the host alone in the dipole's cell, with a search for lower electronic states, in our DFT code (896 atoms): 83 s on one H100.", "r²SCAN relaxation of the host alone in the perfect supercell, with a search for lower electronic states, in our DFT code (896 atoms): 455 s on 32 vCPUs (AMD EPYC).", "r²SCAN relaxation of the defect in the perfect supercell, with a search for lower electronic states, in our DFT code, 13 runs (896 atoms): 853 to 10,188 s each on 32 vCPUs (AMD EPYC, Intel Xeon).", "r²SCAN relaxation of the defect in the perfect supercell, with a search for lower electronic states, in our DFT code, 2 runs (896 atoms): 256 to 258 s each on one H100.", "HSE06 single point of the defect in the perfect supercell, with a search for lower electronic states, in our DFT code, 5 runs (896 atoms): 80 to 167 s each on one H100.", "HSE06 single point of the host alone in the perfect supercell, with a search for lower electronic states, in our DFT code (896 atoms): 61 s on one H200.", "dielectric-dependent r²SCAN hybrid single point of the defect in the perfect supercell, with a search for lower electronic states, in our DFT code (896 atoms): 147 s on one H100.", "dielectric-dependent r²SCAN hybrid single point of the host alone in the perfect supercell, with a search for lower electronic states, in our DFT code (896 atoms): 88 s on one H100."]}